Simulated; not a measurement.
{"stack_from_the_bottom_up": "Mo(110) | 4 atomic planes of Ru(0001) | Mo(110)", "subject": "The electrical resistance and the adhesion of a thin crystalline layer between two conductors, as at the floor of a via in a chip's wiring.", "series": ["Conductors on both sides of 4 atomic planes of Ru(0001) (what changes is the conductor, and with it the match of the lattices)", "Films of Ru(0001) between two crystals of Mo(110) (what changes is the film's thickness)", "Liners between two crystals of Mo(110) (what changes is the liner, which is one sheet, a film of about 1 nm, or a few such films)"], "method": {"structure": "Plane-wave PAW r²SCAN in our DFT code, at 0 K, with a smooth cutoff centred on 450 eV and no spin–orbit coupling. The slab has 200 atoms and 97 Å², with vacuum beyond it and a dipole correction. Its crystals share one plane lattice, at which each bulk was relaxed along the normal. Each lead's outer planes keep that bulk's spacing, and the upper ones move as one block. The rest was relaxed with 10 k-points in the plane and 0.2 eV of Gaussian smearing, without spin.", "search": "The learned potentials PET-MAD-XS and PET-MAD proposed forms, in 360 relaxations and short anneals. Those varied each crystal's translation and twin, and the number of each lead's atoms at its face (by whole formula units), which come from or go to its bulk. 2 of 2 independent searches ended within 0.01 J/m² of PET-MAD's lowest. r²SCAN relaxed 3 forms, and the lowest that kept both leads' crystals whole is given. The faces, their terminations and orientation, and the repeat were chosen, and not searched. The interfaces were kept sharp, so mixing and reaction weren't tried.", "resistance": "Landauer transmission at zero bias between two semi-infinite perfect crystals, from plane-wave PAW DFT in our DFT code, in r²SCAN, PBEsol and LAK (the meta-GGA of Lebeda, Aschebrock and Kümmel), all on one structure. The junction's potential comes from a slab of 340 atoms, with about 15 Å or more of each crystal, k-points that span 38 Å or more, a Gaussian smearing of 0.1 eV and no search for lower electronic states. Each crystal's potential comes from a bulk run of its own. The plane waves fade out smoothly around 450 eV in r²SCAN, 360 eV in PBEsol and 570 eV in LAK. The conductance per area, G, is averaged over the electrons' energies at 300 K, with the atoms at rest, and is summed over 50 inequivalent k-points in r²SCAN, on a fixed mesh of 12×8. With G₁ and G₂ the perfect crystals' ballistic conductances, the specific resistance is 1/G − (1/G₁ + 1/G₂)/2, a formula that takes the arriving electrons' directions to be randomised. 1 fΩ m² is 10⁻¹⁵ Ω m².", "adhesion": "The work of adhesion parts two materials. A bare lead is left with a perfect, pure face, for which any atoms come from or go to its bulk, and a film stays on its other side. The stack has the same layers from both ends, so only its upper side was parted. Each half keeps the stack's plane lattice, and was shaken and relaxed by r²SCAN, with no search for reconstructions. The energies are single points with 18 k-points and 0.15 eV of smearing, extrapolated to none, each with a search for lower electronic states, which tries other magnetic orders in r²SCAN only. PBEsol and RPBE use r²SCAN's structures, scaled evenly to their own mean volume of the two leads."}, "checks_and_errors": {"resistance": "This method missed its lab check. On sharp joins of 27 pairs of elemental metals, the main method differed from the resistances measured in cold, mostly sputtered multilayers by a factor of 1.8 on average, with 16 too high, and several off by over threefold. A magnet counted by a quarter of the sum of its two spins' resistances. Without the 4 pairs that mix most in those samples the mean factor was 1.6. Where two pairs' measurements differ by over 75%, it ordered them rightly 83% of the time. Through a layer of h-BN it was many orders of magnitude under the one measurement, whose transferred sheet may not have been in clean contact. We found no usable measurement for a conducting liner, a residue or a compound's join. As a second code, SIESTA with TBtrans repeated 88 of our smaller junctions in PBEsol, on the same structures and by the same formula. Of those, 53 had a liner or residue, and 81 were drawn at random. It gave no result on 2 more. It hadn't finished 2 more. Our DFT code's whole resistance differed from SIESTA's by a median 1.9%, and by at most 17%.", "adhesion": "Works of adhesion missed our lab check, on 12 similar pairs, nearly all with Cu. Clean cells at 0 K differed from the measurements, most of which were made hot, by 99% of their size on average (10 too high).", "our_tests_of_these_stacks": "In 12 stacks, longer leads with refined k-points moved the resistance by under 4%, but by 9% through graphene. In eight, denser k-points moved the work by under 1%. Relaxing 4 Å more of each lead moved the work by up to 3%, and the resistance by up to 4% in six joins and by 5, 9 and 21% through three crystalline films. In 11 such stacks drawn at random, a search of twice the effort from another seed found a form over 0.01 J/m² lower once, by 0.08 J/m². The match matters more: Mo(001) | TiN(001) | Mo(001) had about three times the resistance and twice the adhesion with Mo[100] along TiN[110], atom for atom, as with their cube axes aligned, at 8:9 cells.", "limits": "The film has no vacancies or grain boundaries, and its atoms are at rest, so it lacks a real film's own resistivity, and its resistance needn't rise with its thickness. A real liner is often amorphous, off its formula or oxidised. A small repeat has no widely spaced misfit dislocations, and fixes the crystals' orientation and strain."}, "layers_in_r²SCAN": {"lower Mo": {"crystal": "bcc", "surface_cells": 14, "principal_strains_in_the_plane_percent": [-0.2, -0.9], "strain_along_the_normal_percent": 0.5}, "Ru": {"crystal": "hcp", "surface_cells": 15, "principal_strains_in_the_plane_percent": [1.8, 0.5], "height_from_its_lowest_atom_to_its_highest_A": 6.49, "mean_and_largest_distance_of_an_atom_from_its_crystal's_site_A": [0.08, 0.16], "least_angle_between_its_closest_rows_and_those_of_the_crystal_below_deg": 11}, "upper Mo": {"crystal": "bcc", "surface_cells": 14, "principal_strains_in_the_plane_percent": [-0.2, -0.9], "strain_along_the_normal_percent": 0.5, "least_angle_between_its_closest_rows_and_those_of_the_crystal_below_deg": 11}, "atoms_added_to_the_lower_and_the_upper_lead's_perfect_face": [0, 0]}, "resistance": {"by_method": {"r²SCAN": {"specific_resistance_fOhm_m2": 1.35, "conductance_per_fOhm_m2": 0.4541, "perfect_crystal's_ballistic_conductance_per_fOhm_m2": 1.17, "percent_of_channels_reflected": 61.2, "change_in_the_resistance_on_every_other_k_point_percent": 0.4}, "PBEsol": {"specific_resistance_fOhm_m2": 1.31, "conductance_per_fOhm_m2": 0.4683, "perfect_crystal's_ballistic_conductance_per_fOhm_m2": 1.21, "percent_of_channels_reflected": 61.4, "change_in_the_resistance_on_every_other_k_point_percent": 0.2}, "LAK": {"specific_resistance_fOhm_m2": 1.41, "conductance_per_fOhm_m2": 0.4355, "perfect_crystal's_ballistic_conductance_per_fOhm_m2": 1.13, "percent_of_channels_reflected": 61.4, "change_in_the_resistance_on_every_other_k_point_percent": 0.8}}, "range_across_methods_as_percent_of_their_mean": 7.4, "what_it_adds_to_a_via_of_10_by_10_nm_in_r²SCAN_ohm": 13.5}, "adhesion": {"Ru | upper Mo": {"work_of_adhesion_J_m2": {"r²SCAN": 4.96, "PBEsol": 5.24, "RPBE": 4.23}, "work_functions_of_the_parted_faces_in_r²SCAN_eV": {"lower half": 4.96, "upper half": 4.56}}}, "with_copper_for_comparison": {"Cu(111) | 4 atomic planes of Ru(0001) | Cu(111)": {"specific_resistance_fOhm_m2": {"r²SCAN": 1.09, "PBEsol": 1.11, "LAK": 1.06}, "work_of_adhesion_J_m2": {"r²SCAN": 3.29, "PBEsol": 3.53, "RPBE": 2.54}}}, "bonds_and_charges_in_r²SCAN": {"lower Mo | Ru": {"spacing_of_the_two_first_layers_A": 2.27, "their_ranges_of_heights_A": [0.11, 0.16], "pairs_of_the_two_materials": {"Mo-Ru": {"shortest_A": 2.43, "within_3.48_A": {"per_nm2": 49.4, "mean_A": 2.89}}}, "atoms_at_the_interface": {"lower Mo": {"Mo": {"atoms": 14, "mean_bader_charge_e": 0.21}}, "Ru": {"Ru": {"atoms": 15, "mean_bader_charge_e": -0.22}}}}, "Ru | upper Mo": {"spacing_of_the_two_first_layers_A": 2.27, "their_ranges_of_heights_A": [0.15, 0.12], "pairs_of_the_two_materials": {"Ru-Mo": {"shortest_A": 2.43, "within_3.48_A": {"per_nm2": 49.4, "mean_A": 2.89}}}, "atoms_at_the_interface": {"Ru": {"Ru": {"atoms": 15, "mean_bader_charge_e": -0.22}}, "upper Mo": {"Mo": {"atoms": 14, "mean_bader_charge_e": 0.21}}}}, "the leads' deeper relaxed planes": {"lower Mo": {"Mo": {"atoms": 28, "mean_bader_charge_e": 0.01}}, "upper Mo": {"Mo": {"atoms": 28, "mean_bader_charge_e": 0.01}}}, "net_bader_charge_e_per_nm2": {"lower Mo": 3.2, "Ru": -6.3, "upper Mo": 3.2}}, "structure": {"about": "The relaxed slab. Its first 28 atoms and its next 28 are perfect crystal, which the lower and the upper lead continue.", "cell_A": [[8.1615, 0.0, 0.0], [1.4613, 11.9068, 0.0], [0.0, 0.0, 42.0]], "atoms_A": [["Mo", 6.038, 1.701, 8.739], ["Mo", 6.935, 4.252, 8.739], ["Mo", 7.831, 6.804, 8.739], ["Mo", 8.727, 9.355, 8.739], ["Mo", 0.0, 0.0, 8.739], ["Mo", 0.896, 2.551, 8.739], ["Mo", 1.792, 5.103, 8.739], ["Mo", 2.688, 7.654, 8.739], ["Mo", 3.584, 10.206, 8.739], ["Mo", 3.019, 0.85, 8.739], ["Mo", 3.915, 3.402, 8.739], ["Mo", 4.811, 5.953, 8.739], ["Mo", 5.708, 8.505, 8.739], ["Mo", 6.604, 11.056, 8.739], ["Mo", 7.548, 2.126, 6.5], ["Mo", 8.444, 4.678, 6.5], ["Mo", 1.179, 7.229, 6.5], ["Mo", 2.075, 9.781, 6.5], ["Mo", 1.51, 0.425, 6.5], ["Mo", 2.406, 2.977, 6.5], ["Mo", 3.302, 5.528, 6.5], ["Mo", 4.198, 8.08, 6.5], ["Mo", 5.094, 10.631, 6.5], ["Mo", 4.529, 1.276, 6.5], ["Mo", 5.425, 3.827, 6.5], ["Mo", 6.321, 6.379, 6.5], ["Mo", 7.217, 8.93, 6.5], ["Mo", 8.113, 11.482, 6.5], ["Mo", 2.666, 3.166, 33.057], ["Mo", 1.77, 0.614, 33.057], ["Mo", 2.335, 9.969, 33.057], ["Mo", 1.439, 7.418, 33.057], ["Mo", 8.704, 4.866, 33.057], ["Mo", 7.808, 2.315, 33.057], ["Mo", 8.373, 11.67, 33.057], ["Mo", 7.477, 9.119, 33.057], ["Mo", 6.581, 6.567, 33.057], ["Mo", 5.685, 4.016, 33.057], ["Mo", 4.789, 1.465, 33.057], ["Mo", 5.354, 10.82, 33.057], ["Mo", 4.458, 8.268, 33.057], ["Mo", 3.562, 5.717, 33.057], ["Mo", 4.175, 3.591, 35.297], ["Mo", 3.279, 1.039, 35.297], ["Mo", 3.845, 10.395, 35.297], ["Mo", 2.948, 7.843, 35.297], ["Mo", 2.052, 5.292, 35.297], ["Mo", 1.156, 2.74, 35.297], ["Mo", 0.26, 0.189, 35.297], ["Mo", 8.987, 9.544, 35.297], ["Mo", 8.091, 6.993, 35.297], ["Mo", 7.195, 4.441, 35.297], ["Mo", 6.299, 1.89, 35.297], ["Mo", 6.864, 11.245, 35.297], ["Mo", 5.968, 8.694, 35.297], ["Mo", 5.072, 6.142, 35.297], ["Mo", 1.399, 0.353, 15.462], ["Mo", 2.269, 2.944, 15.45], ["Mo", 3.278, 5.54, 15.465], ["Mo", 4.314, 8.108, 15.468], ["Mo", 5.256, 10.7, 15.461], ["Mo", 4.489, 1.363, 15.447], ["Mo", 5.333, 3.865, 15.436], ["Mo", 6.304, 6.354, 15.452], ["Mo", 7.288, 8.865, 15.477], ["Mo", 8.145, 11.447, 15.536], ["Mo", 7.475, 2.172, 15.445], ["Mo", 8.413, 4.704, 15.424], ["Mo", 1.218, 7.204, 15.428], ["Mo", 2.136, 9.694, 15.433], ["Mo", 3.004, 0.85, 13.231], ["Mo", 3.883, 3.422, 13.209], ["Mo", 4.808, 5.972, 13.207], ["Mo", 5.734, 8.514, 13.219], ["Mo", 6.623, 11.063, 13.228], ["Mo", 6.019, 1.701, 13.221], ["Mo", 6.911, 4.26, 13.195], ["Mo", 7.839, 6.806, 13.196], ["Mo", 8.75, 9.354, 13.217], ["Mo", 8.152, -0.009, 13.226], ["Mo", 0.866, 2.54, 13.213], ["Mo", 1.782, 5.088, 13.203], ["Mo", 2.713, 7.635, 13.205], ["Mo", 3.614, 10.2, 13.231], ["Mo", 4.525, 1.279, 10.988], ["Mo", 5.42, 3.827, 10.978], ["Mo", 6.32, 6.382, 10.973], ["Mo", 7.221, 8.934, 10.981], ["Mo", 8.115, 11.481, 10.987], ["Mo", 7.543, 2.123, 10.982], ["Mo", 8.442, 4.676, 10.976], ["Mo", 1.181, 7.228, 10.977], ["Mo", 2.079, 9.777, 10.986], ["Mo", 1.508, 0.418, 10.984], ["Mo", 2.398, 2.972, 10.972], ["Mo", 3.301, 5.528, 10.967], ["Mo", 4.204, 8.085, 10.974], ["Mo", 5.098, 10.636, 10.982], ["Ru", 0.534, 3.118, 17.669], ["Ru", 6.048, 3.09, 17.749], ["Ru", 3.361, 3.152, 17.679], ["Ru", 1.867, 5.481, 17.666], ["Ru", 7.382, 5.525, 17.731], ["Ru", 4.681, 5.55, 17.652], ["Ru", 3.149, 7.883, 17.688], ["Ru", 8.667, 7.969, 17.76], ["Ru", 5.969, 7.937, 17.684], ["Ru", 4.506, 10.239, 17.755], ["Ru", 1.842, 10.382, 17.777], ["Ru", 7.268, 10.283, 17.731], ["Ru", 4.597, 0.702, 17.812], ["Ru", 1.92, 0.846, 17.781], ["Ru", 7.324, 0.816, 17.742], ["Ru", 1.918, 3.956, 19.817], ["Ru", 7.353, 3.963, 19.835], ["Ru", 4.649, 4.004, 19.824], ["Ru", 3.266, 6.323, 19.808], ["Ru", 8.705, 6.356, 19.833], ["Ru", 5.985, 6.367, 19.854], ["Ru", 4.586, 8.686, 19.849], ["Ru", 1.878, 8.745, 19.853], ["Ru", 7.307, 8.73, 19.899], ["Ru", 5.94, 11.047, 19.88], ["Ru", 3.242, 11.108, 19.876], ["Ru", 8.672, 11.093, 19.91], ["Ru", 5.934, 1.554, 19.868], ["Ru", 3.24, 1.613, 19.86], ["Ru", 0.499, 1.578, 19.865], ["Ru", 0.556, 3.176, 21.887], ["Ru", 5.986, 3.162, 21.919], ["Ru", 3.29, 3.22, 21.915], ["Ru", 1.926, 5.54, 21.893], ["Ru", 7.357, 5.527, 21.942], ["Ru", 4.65, 5.586, 21.939], ["Ru", 3.252, 7.902, 21.936], ["Ru", 8.691, 7.916, 21.965], ["Ru", 5.971, 7.947, 21.986], ["Ru", 4.583, 10.265, 21.968], ["Ru", 1.879, 10.308, 21.963], ["Ru", 7.312, 10.313, 21.982], ["Ru", 4.522, 0.747, 21.942], ["Ru", 1.826, 0.805, 21.93], ["Ru", 7.26, 0.782, 21.936], ["Ru", 1.964, 3.985, 24.06], ["Ru", 7.383, 3.881, 24.017], ["Ru", 4.719, 4.039, 24.032], ["Ru", 3.269, 6.329, 24.107], ["Ru", 8.736, 6.299, 24.033], ["Ru", 6.088, 6.385, 24.109], ["Ru", 4.558, 8.716, 24.138], ["Ru", 1.86, 8.743, 24.063], ["Ru", 7.371, 8.789, 24.134], ["Ru", 5.867, 11.116, 24.117], ["Ru", 3.187, 11.179, 24.052], ["Ru", 8.699, 11.156, 24.134], ["Ru", 5.832, 1.534, 24.022], ["Ru", 3.149, 1.656, 23.991], ["Ru", 0.436, 1.542, 24.057], ["Mo", 6.433, 1.952, 26.337], ["Mo", 6.992, 11.266, 26.343], ["Mo", 5.975, 8.678, 26.331], ["Mo", 4.942, 6.109, 26.329], ["Mo", 4.026, 3.519, 26.332], ["Mo", 3.336, 0.955, 26.349], ["Mo", 3.934, 10.365, 26.356], ["Mo", 2.955, 7.876, 26.34], ["Mo", 1.978, 5.363, 26.316], ["Mo", 1.143, 2.772, 26.258], ["Mo", 0.337, 0.144, 26.356], ["Mo", 9.01, 9.522, 26.374], ["Mo", 8.04, 7.022, 26.369], ["Mo", 7.133, 4.53, 26.365], ["Mo", 7.822, 2.324, 28.571], ["Mo", 8.404, 11.681, 28.585], ["Mo", 7.484, 9.133, 28.594], ["Mo", 6.553, 6.588, 28.592], ["Mo", 5.658, 4.02, 28.564], ["Mo", 4.809, 1.463, 28.564], ["Mo", 5.385, 10.798, 28.588], ["Mo", 4.457, 8.251, 28.588], ["Mo", 3.532, 5.708, 28.576], ["Mo", 2.651, 3.16, 28.566], ["Mo", 1.793, 0.615, 28.576], ["Mo", 2.356, 9.964, 28.601], ["Mo", 1.426, 7.419, 28.599], ["Mo", 8.683, 4.869, 28.576], ["Mo", 1.155, 2.741, 30.809], ["Mo", 0.265, 0.192, 30.815], ["Mo", 8.989, 9.546, 30.821], ["Mo", 8.089, 6.993, 30.819], ["Mo", 7.191, 4.445, 30.81], ["Mo", 6.301, 1.897, 30.814], ["Mo", 6.871, 11.25, 30.825], ["Mo", 5.968, 8.693, 30.83], ["Mo", 5.065, 6.136, 30.822], ["Mo", 4.172, 3.586, 30.813], ["Mo", 3.284, 1.037, 30.808], ["Mo", 3.849, 10.395, 30.819], ["Mo", 2.949, 7.84, 30.823], ["Mo", 2.048, 5.289, 30.815]]}, "run_times": ["r²SCAN relaxation of a bulk crystal, in our DFT code, 2 runs (1 to 2 atoms): 4 to 7 s each on 8 vCPUs (AMD EPYC).", "r²SCAN relaxation of the bulk crystals on their common plane lattice, in our DFT code (1 atoms): 39 s on 16 vCPUs (AMD EPYC).", "search for the stack's forms with the learned potentials PET-MAD-XS and PET-MAD, 2 runs (200 atoms): 679 to 928 s each on 16 vCPUs (AMD EPYC).", "r²SCAN relaxation of the stack, in our DFT code, 3 runs (199 to 200 atoms): 61 to 100 s each on one H200.", "r²SCAN single point of a strained bulk crystal, in our DFT code (1 atoms): 29 s on 16 vCPUs (AMD EPYC).", "r²SCAN single point, in our DFT code, 3 runs (70 to 200 atoms): 47 to 118 s each on one H200.", "r²SCAN relaxation of one of the parted halves, in our DFT code, 2 runs (70 to 130 atoms): 13 to 26 s each on one H200.", "PBEsol relaxation of a bulk crystal, in our DFT code (1 atoms): 6 s on 8 vCPUs (AMD EPYC).", "PBEsol single point, in our DFT code, 3 runs (70 to 200 atoms): 28 to 69 s each on one H200.", "RPBE relaxation of a bulk crystal, in our DFT code (1 atoms): 6 s on 8 vCPUs (AMD EPYC).", "RPBE single point, in our DFT code, 3 runs (70 to 200 atoms): 24 to 75 s each on one H200.", "r²SCAN transmission in our DFT code (340 atoms): 181 s on one H200.", "PBEsol transmission in our DFT code (340 atoms): 145 s on one H200.", "LAK transmission in our DFT code (340 atoms): 234 s on one H200."]}